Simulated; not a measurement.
{"material": "amorphous SiO₂/largely crystalline HfO₂ with an oxide layer of 75% Dy and 25% Sc", "family": "dipole layers between amorphous silica and largely crystalline hafnia", "design": {"dopant": "Sc", "codopant": "Dy", "share": 75}, "added_cations_1e14_per_cm2": {"Dy": 5.44, "Sc": 1.81}, "method": "Learned potentials made this structure. NEP89 quenched the two films, and PET-MAD relaxed them, and then, with every mass set to 25 u, melted the middle of the stack at 5000 K, held it at 3200 K for 4.5 ps, cooled it to 1400 K in 9 ps and then to 100 K, and relaxed it. r²SCAN in our DFT code at 500 eV (PAW, Γ point, dipole correction) then relaxed it for up to 12 steps, towards 0.12 eV/Å. Atoms tagged 0 stayed where the potentials put them, and those tagged 2 moved as one body. The undoped stacks' and crystalline oxides' values were calculated beforehand in our DFT code, with the same PAW files. A threshold shift is the vacuum step of a blank, which is the same stack with a layer of HfO₂, less this stack's. The learned potential is poor for open 4f shells, so it melted Y in place of Dy, and only the DFT relaxation tells the two apart. There Dy is trivalent, with its 4f electrons held in the core, so their levels are left out of the gap.", "check_against_measurements": "This method missed its check: for six elements, differences between mean shifts were 0.32 V off, where 0.25 was allowed and predicting no change gives 0.44. That supports a large change's direction, and not its size. The other quantities are unchecked. Measured with Dy alone, in other stacks: about −0.25 V from a 1 nm cap, of which an unknown share reached the interface (Van Elshocht et al., Journal of Vacuum Science and Technology B 27, 209, 2009). Measured with Sc alone, in other stacks: −0.05 V for a whole film of its oxide, with fixed charge taken out (Adachi et al., ECS Transactions 11(4), 157, 2007).", "limits": "There is no silicon channel, gate metal or fixed charge, and the layer was put at the interface by hand. The potentials have no explicit long-range electrostatics. PET-MAD's energies favour large dipoles more than r²SCAN's do, so it probably exaggerates differences between layers. The slab's free faces can set its gap. The melt's height is fixed by an assumed volume for each oxide, which the added thickness mostly repeats.", "note": "This is one small glass. Its step scatters from glass to glass by 0.6 to 1.2 V, depending on the layer, so only the mean of many is a prediction. A state's shares are as our DFT code divides it among the atoms, and another division would give other shares.", "caution": "Some of these results are doubtful; see the notes after them.", "zero_of_the_shifts": "The blank only adds HfO₂ to HfO₂, which should shift nothing, yet its vacuum step lies 0.26 ± 0.05 V from that of the stack with no layer, for an unknown cause. So the zero of these shifts is unsure by about that much, and those from the blank were mostly more negative than the measured ones.", "threshold_shift_of_all_cells_V": {"mean": -0.432, "standard_error": 0.078, "cells": 127, "mean_from_the_stack_with_no_layer": -0.169}, "r2SCAN": {"vacuum_step_hafnia_less_silica_eV": -1.436, "slab_gap_eV": 4.466, "highest_filled_state_shares": {"Si": 0.04, "O": 0.95, "Hf": 0.0, "Dy": 0.0, "Sc": 0.01}, "lowest_empty_state_shares": {"Si": 0.0, "O": 0.41, "Hf": 0.56, "Dy": 0.01, "Sc": 0.03}, "threshold_shift_V": -0.656, "largest_force_left_eV_per_angstrom": 0.083, "dopants": {"Dy": {"effective_coordination_number": 5.54, "oxygen_bond_angstrom": 2.295, "share_of_its_oxygens_on_Si": 0.29, "share_of_its_oxygens_on_Hf": 0.67}, "Sc": {"effective_coordination_number": 5.0, "oxygen_bond_angstrom": 2.05, "share_of_its_oxygens_on_Si": 0.56, "share_of_its_oxygens_on_Hf": 0.44}}, "Si_O_Si_bridges": 43, "oxygens_on_one_Si": 10, "O_O_bonds": 0}, "structure_from_the_learned_potentials": {"cell_angstrom": [10.5, 10.5, 29.0], "elements": "Si O Si Si Si O O O O Si O O Si O O O O O Si O O Si O O Si Si O Si O Si O O O O Si O O Si O Si O O O Si Si O Si Si Si O Si O O O Si O O O O O O O O Si O O O O O Si O O O Hf Hf Hf Hf Hf Hf O Hf O Hf O O O O O Hf Hf O O O O Hf O O O Hf O O O O O Hf O O O O Hf Hf Hf Hf O O O O O O O O Hf O Hf O O O Hf O O O O Hf O O O O Hf O Hf O O Hf O O Dy O O Dy Dy Sc Sc Dy O Dy O Dy O O O O O O O", "tags": "11110110001110111110001100100110001001000111100100111100011001000011011112122121111121212221122221111212121121221211221111211221112211222222122211111111111111111111", "positions_angstrom": [[0.097, 8.324, 11.101], [5.212, 10.404, 10.534], [8.994, 2.125, 15.07], [2.637, 7.96, 9.279], [8.864, 7.868, 6.285], [8.074, 0.7, 12.205], [1.806, 10.002, 15.824], [5.533, 2.681, 6.623], [7.373, 4.471, 5.983], [2.384, 2.802, 8.838], [8.696, 9.519, 15.724], [9.193, 3.941, 10.232], [4.861, 4.611, 11.831], [10.433, 10.126, 8.513], [3.29, 9.427, 9.122], [8.962, 1.13, 9.806], [9.404, 7.898, 10.089], [3.267, 1.628, 9.62], [8.018, 7.518, 9.354], [9.747, 3.645, 5.334], [7.304, 3.575, 8.427], [9.928, 2.061, 5.714], [5.955, 3.601, 12.516], [10.359, 2.071, 11.797], [4.35, 5.27, 8.742], [6.373, 3.944, 7.133], [1.623, 8.111, 10.574], [0.784, 9.171, 7.501], [3.167, 4.187, 8.623], [1.024, 5.968, 12.643], [0.633, 4.515, 11.897], [6.188, 0.344, 5.604], [8.029, 0.079, 7.449], [1.421, 7.861, 8.187], [0.052, 3.407, 10.861], [2.064, 2.247, 7.375], [4.922, 0.519, 7.956], [4.771, 2.989, 13.552], [10.311, 8.581, 6.364], [8.949, 4.845, 6.115], [3.718, 6.763, 8.822], [4.314, 8.028, 11.2], [6.331, 9.016, 12.54], [8.463, 4.576, 8.962], [4.151, 0.272, 9.344], [1.906, 10.106, 6.818], [2.13, 1.106, 6.242], [9.384, 0.74, 11.353], [5.07, 1.144, 6.456], [5.334, 5.141, 7.474], [5.703, 8.914, 11.074], [4.994, 6.017, 12.656], [4.749, 1.397, 13.524], [7.767, 5.926, 9.498], [7.746, 10.481, 5.843], [3.649, 1.097, 5.658], [9.071, 6.394, 5.61], [4.966, 4.882, 10.235], [3.581, 3.707, 12.52], [9.815, 1.931, 7.343], [0.899, 1.515, 5.243], [8.836, 1.681, 16.648], [9.45, 4.824, 7.672], [9.256, 0.728, 8.282], [8.181, 7.773, 7.77], [7.981, 8.925, 5.404], [2.518, 6.306, 12.147], [10.31, 9.883, 11.493], [8.751, 1.072, 5.126], [3.844, 7.18, 12.531], [6.736, 8.286, 9.972], [1.065, 3.083, 9.681], [1.819, 0.958, 20.167], [7.057, 9.125, 23.444], [5.317, 7.468, 18.423], [8.807, 6.54, 22.346], [5.304, 1.289, 22.343], [3.567, 4.857, 19.803], [5.304, 6.538, 22.347], [0.162, 0.876, 18.104], [7.056, 4.89, 19.798], [7.045, 3.433, 18.272], [8.778, 2.369, 18.593], [3.875, 3.665, 17.994], [1.803, 10.42, 23.814], [8.797, 8.996, 19.776], [0.06, 5.132, 21.866], [3.623, 6.201, 18.31], [0.056, 9.127, 23.445], [1.804, 6.539, 22.35], [0.052, 10.381, 21.861], [8.817, 1.019, 20.138], [1.827, 6.27, 20.173], [3.553, 10.376, 21.859], [0.056, 3.875, 23.447], [7.056, 2.402, 22.055], [1.803, 2.725, 23.871], [5.302, 6.266, 20.209], [8.785, 7.43, 18.367], [3.554, 8.74, 17.999], [7.019, 6.26, 18.331], [8.806, 7.976, 23.872], [9.509, 3.63, 14.811], [5.304, 10.417, 23.816], [7.054, 10.056, 19.744], [0.056, 7.658, 22.055], [10.302, 3.637, 18.035], [8.815, 3.762, 20.102], [8.803, 10.418, 23.82], [3.512, 10.173, 19.667], [8.806, 1.29, 22.345], [3.556, 9.125, 23.444], [0.145, 10.113, 19.722], [1.805, 7.979, 23.874], [5.301, 1.006, 20.244], [5.164, 7.156, 16.316], [7.057, 10.375, 21.86], [3.554, 7.651, 22.058], [5.334, 8.993, 19.827], [1.804, 8.961, 19.84], [1.897, 6.662, 16.482], [5.308, 2.324, 18.679], [0.055, 2.409, 22.052], [10.498, 10.287, 16.338], [8.8, 6.285, 20.169], [7.056, 7.652, 22.056], [8.802, 5.167, 23.817], [1.841, 7.437, 18.373], [7.05, 8.743, 17.783], [0.024, 7.222, 12.339], [5.305, 2.725, 23.869], [3.551, 5.124, 21.864], [0.067, 4.843, 19.784], [8.793, 6.758, 16.368], [7.053, 5.126, 21.861], [3.554, 2.402, 22.056], [5.303, 5.166, 23.819], [3.554, 3.874, 23.447], [8.807, 2.726, 23.873], [1.802, 1.291, 22.342], [1.78, 3.62, 16.017], [5.306, 7.976, 23.87], [7.055, 3.873, 23.445], [1.805, 5.168, 23.826], [4.631, 3.705, 14.972], [1.89, 2.425, 18.013], [5.906, 9.789, 15.245], [1.83, 3.765, 19.744], [3.744, 9.026, 15.691], [7.12, 7.832, 15.493], [6.455, 0.382, 13.301], [7.255, 0.25, 16.328], [3.594, 5.14, 16.227], [0.052, 6.243, 18.319], [1.082, 3.132, 14.002], [6.892, 0.92, 18.23], [0.033, 5.345, 16.203], [0.069, 8.781, 17.897], [3.732, 1.028, 18.162], [10.362, 1.258, 14.711], [3.623, 8.007, 13.854], [0.972, 5.428, 14.149], [7.526, 1.562, 14.654], [5.29, 3.714, 20.134]]}, "structure_after_r2SCAN": {"cell_angstrom": [10.5, 10.5, 29.0], "elements": "Si O Si Si Si O O O O Si O O Si O O O O O Si O O Si O O Si Si O Si O Si O O O O Si O O Si O Si O O O Si Si O Si Si Si O Si O O O Si O O O O O O O O Si O O O O O Si O O O Hf Hf Hf Hf Hf Hf O Hf O Hf O O O O O Hf Hf O O O O Hf O O O Hf O O O O O Hf O O O O Hf Hf Hf Hf O O O O O O O O Hf O Hf O O O Hf O O O O Hf O O O O Hf O Hf O O Hf O O Dy O O Dy Dy Sc Sc Dy O Dy O Dy O O O O O O O", "tags": "11110110001110111110001100100110001001000111100100111100011001000011011112122121111121212221122221111212121121221211221111211221112211222222122211111111111111111111", "positions_angstrom": [[0.165, 8.315, 11.072], [5.232, 10.441, 10.515], [9.385, 2.212, 15.03], [2.659, 7.969, 9.249], [8.864, 7.868, 6.285], [8.207, 0.636, 12.208], [2.239, 10.093, 15.754], [5.533, 2.681, 6.623], [7.373, 4.471, 5.983], [2.384, 2.802, 8.838], [9.136, 9.603, 15.672], [9.22, 3.982, 10.252], [4.981, 4.585, 11.796], [10.433, 10.126, 8.513], [3.308, 9.433, 9.102], [8.974, 1.131, 9.804], [9.469, 7.864, 10.077], [3.252, 1.627, 9.63], [8.057, 7.523, 9.359], [9.747, 3.645, 5.334], [7.304, 3.575, 8.427], [9.928, 2.061, 5.714], [6.12, 3.587, 12.415], [10.42, 2.065, 11.755], [4.35, 5.27, 8.742], [6.373, 3.944, 7.133], [1.689, 8.114, 10.562], [0.784, 9.171, 7.501], [3.167, 4.187, 8.623], [1.188, 5.977, 12.573], [0.746, 4.506, 11.891], [6.188, 0.344, 5.604], [8.029, 0.079, 7.449], [1.421, 7.861, 8.187], [0.081, 3.423, 10.866], [2.064, 2.247, 7.375], [4.922, 0.519, 7.956], [5.057, 3.042, 13.598], [10.311, 8.581, 6.364], [8.949, 4.845, 6.115], [3.718, 6.763, 8.822], [4.415, 8.061, 11.191], [6.38, 9.104, 12.545], [8.468, 4.578, 8.968], [4.155, 0.283, 9.342], [1.906, 10.106, 6.818], [2.13, 1.106, 6.242], [9.483, 0.732, 11.322], [5.07, 1.144, 6.456], [5.334, 5.141, 7.474], [5.774, 8.984, 11.076], [5.149, 6.002, 12.568], [4.997, 1.456, 13.668], [7.771, 5.935, 9.501], [7.746, 10.481, 5.843], [3.649, 1.097, 5.658], [9.071, 6.394, 5.61], [4.996, 4.835, 10.204], [3.752, 3.704, 12.643], [9.815, 1.931, 7.343], [0.899, 1.515, 5.243], [9.28, 1.733, 16.605], [9.45, 4.824, 7.672], [9.256, 0.728, 8.282], [8.181, 7.773, 7.77], [7.981, 8.925, 5.404], [2.669, 6.282, 12.013], [10.409, 9.876, 11.455], [8.751, 1.072, 5.126], [3.986, 7.148, 12.476], [6.824, 8.348, 9.994], [1.06, 3.108, 9.654], [2.286, 1.096, 20.103], [7.53, 9.247, 23.377], [5.762, 7.605, 18.37], [9.28, 6.663, 22.278], [5.778, 1.411, 22.276], [4.03, 4.991, 19.737], [5.778, 6.66, 22.279], [0.668, 1.006, 18.016], [7.522, 5.027, 19.73], [7.515, 3.574, 18.209], [9.241, 2.504, 18.526], [4.342, 3.824, 17.925], [2.277, 10.542, 23.747], [9.248, 9.143, 19.71], [0.533, 5.254, 21.799], [4.069, 6.35, 18.259], [0.529, 9.25, 23.378], [2.278, 6.661, 22.283], [0.526, 10.504, 21.794], [9.303, 1.158, 20.067], [2.294, 6.403, 20.115], [4.027, 10.499, 21.792], [0.529, 3.998, 23.38], [7.53, 2.524, 21.988], [2.276, 2.848, 23.803], [5.766, 6.401, 20.139], [9.263, 7.572, 18.321], [4.012, 8.882, 17.918], [7.478, 6.409, 18.272], [9.28, 8.099, 23.805], [9.898, 3.725, 14.828], [5.778, 10.54, 23.748], [7.507, 10.196, 19.693], [0.53, 7.78, 21.988], [10.76, 3.77, 17.963], [9.28, 3.893, 20.038], [9.277, 10.54, 23.752], [3.972, 10.317, 19.593], [9.28, 1.412, 22.277], [4.029, 9.247, 23.376], [0.614, 10.264, 19.648], [2.279, 8.101, 23.806], [5.77, 1.146, 20.179], [5.588, 7.235, 16.268], [7.531, 10.497, 21.792], [4.028, 7.774, 21.99], [5.792, 9.134, 19.759], [2.269, 9.101, 19.767], [2.338, 6.797, 16.425], [5.771, 2.471, 18.617], [0.528, 2.532, 21.985], [10.938, 10.397, 16.264], [9.264, 6.418, 20.106], [7.53, 7.774, 21.989], [9.276, 5.29, 23.749], [2.294, 7.573, 18.318], [7.497, 8.873, 17.702], [0.147, 7.204, 12.305], [5.779, 2.848, 23.802], [4.025, 5.247, 21.796], [0.53, 4.97, 19.722], [9.267, 6.879, 16.344], [7.526, 5.248, 21.794], [4.028, 2.525, 21.988], [5.777, 5.289, 23.752], [4.027, 3.996, 23.379], [9.28, 2.848, 23.805], [2.276, 1.413, 22.274], [2.236, 3.758, 15.945], [5.779, 8.099, 23.803], [7.529, 3.996, 23.377], [2.279, 5.291, 23.759], [5.104, 3.856, 14.963], [2.362, 2.567, 17.929], [6.307, 9.849, 15.24], [2.294, 3.905, 19.659], [4.136, 9.044, 15.592], [7.567, 7.894, 15.5], [6.678, 0.406, 13.386], [7.69, 0.311, 16.315], [4.048, 5.312, 16.174], [0.516, 6.378, 18.273], [1.498, 3.23, 13.976], [7.351, 1.056, 18.186], [0.465, 5.443, 16.17], [0.511, 8.914, 17.85], [4.196, 1.182, 18.111], [10.772, 1.374, 14.649], [3.788, 7.879, 13.859], [1.273, 5.499, 14.093], [7.908, 1.645, 14.637], [5.756, 3.849, 20.073]]}, "notes_on_the_results": {"known_limit": "Where our DFT code holds a lanthanide's 4f shell in the core, it uses pslibrary's PAW files with an added f projector. That projector was set by agreement with VASP, so a repeat in VASP isn't wholly independent. "}, "run_times": ["melt and quench of 2 cells with the learned potential PET-MAD, 64 runs (164 atoms): 2,870 to 5,125 s each on 4 vCPUs (AMD EPYC).", "r²SCAN relaxation in our DFT code, 128 runs (164 atoms): 122 to 1,159 s each on 16 vCPUs (AMD EPYC, Intel Xeon).", "HSE06 single point in our DFT code, 4 runs (164 atoms): 461 to 818 s each on 16 vCPUs (AMD EPYC, Intel Xeon)."]}